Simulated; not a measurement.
{"formula": "PdC10N2H10Cl2", "space_group": "P-1", "property": "effective masses", "method": {"name": "r²SCAN+rVV10 without spin–orbit coupling or phonons, as the bare bands' conductivity masses, averaged over each edge's carriers at 300 K", "program": "The DFT code and BoltzTraP2 26.3.1"}, "notes": ["A carrier's mass is the harmonic mean over directions.", "The distance to the next band is the least at one k-point, among the states within 0.1 eV of the edge.", "A density-of-states mass gives the effective density of states at 300 K, and can lie under the conductivity mass where a band isn't parabolic.", "Values are capped at 50 mₑ. A heavier mass is only rough, and the interpolation's noise can make it far too light.", "Coordinates of k are in the reciprocal axes of the conventional cell.", "The remaining notes are on the crystal's structure and ground state.", "In a crystal of molecules, the gap in r²SCAN+rVV10 was typically 35 to 45% narrower than by G₀W₀ in our tests."], "structure": {"cell": {"a": 5.39, "b": 6.747, "c": 7.57, "alpha": 81.91, "beta": 85.27, "gamma": 91.52}, "sites": [["N", "2i", 0.2462, 0.8575, 0.8508], ["H", "2i", 0.0555, 0.9221, 0.6263], ["H", "2i", 0.2241, 0.3872, 0.1124], ["H", "2i", 0.2696, 0.3945, 0.4383], ["H", "2i", 0.3564, 0.7613, 0.4298], ["H", "2i", 0.457, 0.7784, 0.0643], ["Pd", "1a", 0, 0, 0], ["C", "2i", 0.2179, 0.8512, 0.677], ["C", "2i", 0.3795, 0.3197, 0.1768], ["C", "2i", 0.3875, 0.7616, 0.5694], ["C", "2i", 0.4069, 0.3251, 0.3566], ["C", "2i", 0.4435, 0.7726, 0.9233], ["Cl", "2i", 0.0512, 0.2823, 0.7852]], "relaxed_in": "r²SCAN+rVV10", "starting_structure": "a measured one from the Crystallography Open Database"}, "values": {"electron_mass_mₑ": 8.3, "electron_masses_by_direction_mₑ": {"at 3° from [01−1]": 3.5, "at 6° from [111]": 23, "at 26° from the normal to the bc plane": 32}, "electron_density_of_states_mass_mₑ": 12, "effective_density_of_conduction_states_at_300_K_per_cm3": 1e+21, "conduction_bottom_at": "near k = (0.07, 0.36, 0.31)", "distance_to_the_next_conduction_band_eV": 0.18, "hole_mass_mₑ": "over 50", "hole_masses_by_direction_mₑ": {"at 12° from [110]": 42, "at 15° from [1−11]": "over 50", "at 22° from [10−1]": "over 50"}, "hole_density_of_states_mass_mₑ": 24, "effective_density_of_valence_states_at_300_K_per_cm3": 3e+21, "valence_top_at": "zone-boundary point k = (0.5, −0.5, 0)", "distance_to_the_next_valence_band_eV": 0.07}, "ground_state": {"method": "r²SCAN+rVV10", "program": "dft", "energy_above_hull_meV_per_atom": 235, "magnetic_order": "none"}, "notes_on_the_results": {"notes": ["Holes, whose edge lies at the zone-boundary point k = (0.5, −0.5, 0): 42.1 mₑ at 12° from [110], 82 at 15° from [1−11] and 220 at 22° from [10−1], with a harmonic mean of 74. Their density-of-states mass, with all bands and valleys, is 24.1 mₑ. At the edge's own wavevector, the next band lies 0.29 eV lower. Among the states within 0.1 eV of the edge, that vertical distance falls to about 0.07 eV."], "on_the_method": {"known_error": "We have no test on crystals of molecules or on bands as narrow as its electrons' and holes', whose masses depend strongly on the functional, and whose real carriers often hop as small polarons."}}, "run_times": {"this_property": ["r²SCAN+rVV10 single point with band energies, 5 runs (25 atoms, 36 k-points): from 6 s (bands at 2 k-points) to 19 s (bands at 320 k-points) on 16 vCPUs (AMD EPYC), summing to 65 s.", "BoltzTraP2, band interpolation and Boltzmann transport (25 atoms, 5 bands, 362 irreducible k-points): 3 s on 4 vCPUs (AMD EPYC).", "Together these used 18 vCPU-minutes."]}}